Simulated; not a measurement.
{"formula": "Zr2V4Co3C3", "space_group": "C2/c", "property": "altermagnetism and spin splitting", "method": {"name": "r²SCAN", "program": "dft", "known_error": "Its classing of a given order agreed with a second analysis for all 137 antiferromagnets in our tests, so it is as sure as the calculated order and structure."}, "notes": ["The remaining notes are on the crystal's structure and ground state.", "r²SCAN puts the magnetic metals Cr, Fe and Co too low in energy beside many of their compounds, so one that has been made can seem unstable, most of all where that element is among its competing phases.", "r²SCAN can give a metal moments that are too large, or that the real one lacks, and can choose the wrong order."], "caution": "The crystal's structure or ground state is in some doubt; see the notes after the results.", "values": {"is_altermagnet": false, "largest_spin_moment_within_a_sphere_μB": 1.71, "best_other_order_less_best_altermagnet_meV_per_magnetic_atom": -4.8}, "structure": {"cell": {"a": 8.986, "b": 5.132, "c": 12.899, "beta": 104.1}, "sites": [["Zr", "8f", 0.0391, 0.0819, 0.8793], ["V", "8f", 0.1116, 0.4086, 0.0848], ["V", "8f", 0.2238, 0.4197, 0.4153], ["Co", "4e", 0, 0.4191, 0.25], ["Co", "8f", 0.251, 0.338, 0.7497], ["C", "4c", 0.25, 0.25, 0], ["C", "8f", 0.0863, 0.2581, 0.5004]], "relaxed_in": "r²SCAN", "starting_structure": "a calculated one from the Open Quantum Materials Database"}, "ground_state": {"method": "r²SCAN", "program": "dft", "energy_above_hull_meV_per_atom": 28, "magnetic_order": "antiferromagnetic", "kind_of_order_is_decided_in_this_method": false}, "notes_on_the_results": {"notes": ["In the calculated order, spins are opposed in all of the Co1–Co2 pairs at 2.58 Å and in all at 2.60 Å. An element's sites are numbered as they come in the structure. The real crystal's pattern can be another.", "It isn't an altermagnet, since an inversion takes one spin's atoms to the other's, which makes the two spins' bands the same at every k-point. Of the orders that were searched, the best altermagnet lies 4.8 meV per Co higher. That compares the best order of each sort on the structure and k-points of the search's rougher runs, and so leaves out what each gains by relaxing. The two oppose about the same shares of the near pairs of spins, so a list of orders by those shares may show them as one.", "The remaining notes are on the crystal's structure and ground state.", "The magnetic order is undecided, since the lowest states are too close to rank with confidence.", "A non-collinear magnetic order, of which none was calculated, is likely to be lower."]}}